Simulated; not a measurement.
{"property": "core-level binding energies and their shifts (XPS)", "surface": "amorphous Al₂O₃ with 7.2 F per nm²", "species": "Hacac (acetylacetone (enol)), adsorbed whole. 1 of its O is bonded to 1 Al of the surface. It donates 1 hydrogen bond.", "structure_from": "r²SCAN+rVV10 in our DFT code relaxed it, after a search with a learned potential. It's the lowest structure found in which the adsorbate stays whole, and its reactions, which may lead lower, weren't searched for. In that functional it lies at -1.98 eV from the clean slab and the free adsorbate.", "series": ["Core levels after adsorption of Hacac on amorphous Al₂O₃, changing how the surface is ended"], "slab": "The slab was cut from a glass that the learned potential PET-MAD-S 1.6 quenched from the melt, and that r²SCAN+rVV10 relaxed to zero stress. Its lower part is held, and carries three split water molecules. That potential placed the water, and annealed the slab, and r²SCAN+rVV10 then chose among several forms. The top's F atoms took the places of the hydroxyls from four split water molecules. Here its cell has 36 Al, 55 O, 8 F, 14 H and 5 C in all, on 1.11 nm², which makes 0.90 of the added species per nm². This is one patch of 1.1 nm² of one glass, whose sites differ from each other and from other patches'. The clean face is metastable, as a rearranged form of a slab of 103 atoms lies about 1.2 eV lower in r²SCAN+rVV10.", "definition": "A binding energy is the energy that takes one electron out of that atom's core shell, with the other electrons relaxed and the nuclei held, as in the main line of an X-ray photoelectron spectrum (XPS). It counts from the clean face's vacuum level, with the substrate's own lines held where they are on the clean face, as spectra are aligned in practice. A measured spectrum counts from the sample's Fermi level, and so lies several eV lower, so it's the distances between the lines here, the substrate's included, that compare with one. A shift is this line less the other, so that a positive one is a higher binding energy. Its initial-state part is the change in the depth of the shell's Kohn–Sham level without a hole, and its final-state part is the rest, which is negative where the hole is better screened. Satellites, multiplets and vibrations are left out.", "method": "Plane-wave PAW DFT in VASP 6.6.1, in r²SCAN, HSE06 and PBEsol, all on that one structure, with a cutoff of 450 eV, real-space projectors, Gaussian smearing of 0.05 eV, the Γ point, and the Coulomb kernel cut off across the vacuum. The PAW files are Al_GW, O, F, H and C. Each energy is the difference of two self-consistent total energies, with and without the hole (ΔSCF). The hole is spherical and has no spin, and the rest of the core is frozen. The runs have no spin. The electron leaves the slab. Our own classical correction turns the thin slab, with a hole in every cell, into a thick solid with one hole. It treats the hole as a charge in a layered dielectric (after Komsa and Pasquarello, Phys. Rev. Lett. 110, 095505, 2013), whose permittivity is the slab's own answer to a field in r²SCAN. With a hole the bands' fillings are held, with few or no empty bands, so VASP's warnings of too few bands and of their order are expected. The energy is minimised until a step gains under 3 meV, or for at most 16 steps (twice, if those still gain over 30), in PBEsol from the ground state's orbitals, and then in each other functional from the last one's. That aims at the state which grows out of the ground state, though where the hole pulls an empty level down, electrons can drift into it. Charges are Bader's, from critic2, and count the hole's own. They're only a rough guide to a shift, since a hole makes its atom's basin swell, and the border between two atoms of one element moves easily. So a species' gain of Bader electrons overstates what the hole draws from the slab, most of all where its atom is bonded to the surface. A bond here is a distance within about 0.4 Å of the sum of two covalent radii.", "scale": "The calculation gives only differences, so each functional is made to match one measured line of each element, which no shift depends on: O 1s at 539.9 eV in H2O gas (as given by Ozaki et al., 2016); C 1s at 290.84 eV in CH4 gas (as given by Wang and Chong, 2025); Al 2p3/2 at 72.7 eV from the Fermi level in aluminium (as given by Preobrajenski et al., 2021), with HSE06 made to match r²SCAN on AlCl3 gas instead. ", "known_errors": "Our lab check was on OH, water and small molecules on oxides, half of them on TiO₂. r²SCAN missed 14 measured shifts between two lines of one element in one sample by 0.30 eV on average, or 11% of their mean size (HSE06 by 0.31 eV and PBEsol by 0.29 eV), and by 1.1 at most, and had the right sign in 14 of the 14 of 0.2 eV or more. It missed 4 distances between lines of unlike elements by 0.34 eV on average, or 0.16% (HSE06 by 0.26 eV and PBEsol by 0.53 eV), and by 0.5 at most. That met our own marks. It had no case like this one, with such a species on this sort of substrate, so these values' errors may be larger. The scale of Al is set in a metallic crystal, and carries over to other materials less well. On such scales r²SCAN's binding energies of gases were off from measurements by -0.1 to +0.1 eV for Sn, -1.2 to -0.3 eV for Ti, -1.1 to -0.3 eV for Cr, +0.3 to +0.4 eV for Fe and +0.2 to +0.9 eV for Co (at most 0.3%), and no other element was tested. A distance between such a line and another element's has that error too, and shifts between like compounds should be surer. On the molecules by which we chose the PAW files, r²SCAN's shifts differed on average from those of all-electron PySCF, whose whole core relaxes, by 0.03 eV for O (2%; 8 molecules; 0.05 eV in the final-state part alone), 0.05 eV for C (1%; 10 molecules; 0.03 eV in the final-state part alone) and 0.15 eV for Al (6%; 6 molecules; 0.09 eV in the final-state part alone). In tests on a few insulators and semiconductors, a line moved by 0.03 eV on average and 0.16 at most with the holes twice as far apart, at the same coverage (21 holes, in PBEsol); by 0.03 eV on average and 0.10 at most with a thicker slab (9 holes, in PBEsol); by 0.01 eV on average and 0.08 at most with a finer k-mesh (15 holes, in PBEsol); by 0.03 eV on average and 0.13 at most with a cutoff of 600 eV and exact projectors (9 holes, in r²SCAN). Between our thin slabs of one compound, the distance of the substrate's own lines from each other varies by up to about 0.4 eV (0.7 in SrTiO₃). No shift of a surface species from a free molecule was checked against measurements, and such a one also has the error of the face's vacuum level. The lines are for this coverage, and include the field of the species in the other cells. In three PBEsol tests outside metals, a quarter of the coverage moved a line by 0.14 to 0.37 eV, or 14 to 27% of the species' change to the vacuum level. A line also depends on its structure: bonds 0.02 Å shorter moved one molecule's Hf 4f by 0.22 eV.", "substrate": {"about": "Its own lines are of a hole on one atom near the clean slab's middle, which is only 5 Å under its outermost atoms, moved by their initial-state shifts to the mean of that element's atoms there.", "binding_energy_eV": {"Al 2p3/2": {"r²SCAN": 81.18, "HSE06": 81.2, "PBEsol": 80.92}, "O 1s": {"r²SCAN": 537.72, "HSE06": 537.72, "PBEsol": 537.74}}, "standard_deviation_of_those_atoms'_levels_in_r²SCAN_eV": {"Al": 0.41, "O": 0.36}, "electronic_permittivity_in_the_slab's_middle_in_r²SCAN": 2.7, "change_of_the_vacuum_level_from_the_clean_face's_in_r²SCAN_eV": -1.3}, "lines": [{"line": "O 1s", "atom": "O1", "which_is": "O in Hacac, bonded to C, and to Al of the surface", "atoms_like_it_with_itself": 1, "bond_lengths_ang": {"C": [1.28], "surface Al": [1.81]}, "height_over_the_clean_face's_outermost_heavy_atom_ang": 0.2, "binding_energy_eV": {"r²SCAN": 538.56, "HSE06": 538.55, "PBEsol": 538.57}, "shifts": [{"from": "the substrate's own line", "eV": {"r²SCAN": 0.84, "HSE06": 0.83, "PBEsol": 0.83}, "initial-state_part_in_r²SCAN_eV": 0.5, "final-state_part_in_r²SCAN_eV": 0.34}, {"from": "free Hacac's O bonded to C", "eV": {"r²SCAN": 1.35, "HSE06": 1.36, "PBEsol": 1.24}, "initial-state_part_in_r²SCAN_eV": 1.95, "final-state_part_in_r²SCAN_eV": -0.6}], "in_r²SCAN": {"bader_charge_without_and_with_the_hole_e": [-1.33, -0.77], "species'_gain_of_bader_electrons_with_the_hole": 0.1, "correction_for_the_hole's_images_already_included_eV": 3.03}}, {"line": "C 1s", "atom": "C2", "which_is": "C in Hacac, bonded to O and 2 C", "atoms_like_it_with_itself": 2, "bond_lengths_ang": {"O": [1.28], "C": [1.4, 1.49]}, "height_over_the_clean_face's_outermost_heavy_atom_ang": 0.8, "doubt": "Its energy was slow to settle, probably as electrons drifted into a level that the hole pulls down. So every functional's value may include some or all of that transfer, and a measured line may be split, or lie higher. ", "binding_energy_eV": {"r²SCAN": 293.94, "HSE06": 294.18, "PBEsol": 293.81}, "shifts": [{"from": "free Hacac's C bonded to O and 2 C (the mean of 2 such atoms, at 292.87 eV in r²SCAN)", "eV": {"r²SCAN": 1.07, "HSE06": 1.14, "PBEsol": 0.96}, "initial-state_part_in_r²SCAN_eV": 1.99, "final-state_part_in_r²SCAN_eV": -0.92}], "in_r²SCAN": {"bader_charge_without_and_with_the_hole_e": [0.74, -0.34], "species'_gain_of_bader_electrons_with_the_hole": 0.12, "range_of_the_like_atoms'_initial-state_shifts_from_this_one_eV": [0.0, 0.09], "correction_for_the_hole's_images_already_included_eV": 3.08}}, {"line": "O 1s", "atom": "O3", "which_is": "O in Hacac, bonded to H and C", "atoms_like_it_with_itself": 1, "bond_lengths_ang": {"H": [1.0], "C": [1.3]}, "hydrogen_bonds": ["donated to F, 1.47 Å from the H"], "height_over_the_clean_face's_outermost_heavy_atom_ang": 0.5, "binding_energy_eV": {"r²SCAN": 539.82, "HSE06": 539.82, "PBEsol": 539.77}, "shifts": [{"from": "the substrate's own line", "eV": {"r²SCAN": 2.1, "HSE06": 2.11, "PBEsol": 2.03}, "initial-state_part_in_r²SCAN_eV": 1.53, "final-state_part_in_r²SCAN_eV": 0.57}, {"from": "free Hacac's O bonded to H and C", "eV": {"r²SCAN": 1.13, "HSE06": 1.16, "PBEsol": 1.05}, "initial-state_part_in_r²SCAN_eV": 1.91, "final-state_part_in_r²SCAN_eV": -0.78}], "in_r²SCAN": {"bader_charge_without_and_with_the_hole_e": [-1.23, null], "species'_gain_of_bader_electrons_with_the_hole": 0.09, "correction_for_the_hole's_images_already_included_eV": 3.06}}, {"line": "C 1s", "atom": "C4", "which_is": "C in Hacac, bonded to 3 H and C", "atoms_like_it_with_itself": 2, "bond_lengths_ang": {"H": [1.09, 1.09, 1.1], "C": [1.49]}, "height_over_the_clean_face's_outermost_heavy_atom_ang": 1.2, "binding_energy_eV": {"r²SCAN": 291.59, "HSE06": 291.66, "PBEsol": 291.51}, "shifts": [{"from": "free Hacac's C bonded to 3 H and C (the one at 290.88 eV in r²SCAN, 1.50 Å from its heavy neighbour)", "eV": {"r²SCAN": 0.71, "HSE06": 0.72, "PBEsol": 0.62}, "initial-state_part_in_r²SCAN_eV": 1.44, "final-state_part_in_r²SCAN_eV": -0.73}], "in_r²SCAN": {"bader_charge_without_and_with_the_hole_e": [-0.02, -1.11], "species'_gain_of_bader_electrons_with_the_hole": 0.06, "range_of_the_like_atoms'_initial-state_shifts_from_this_one_eV": [0.0, 0.24], "correction_for_the_hole's_images_already_included_eV": 3.14}}, {"line": "C 1s", "atom": "C5", "which_is": "C in Hacac, bonded to H and 2 C", "atoms_like_it_with_itself": 1, "bond_lengths_ang": {"H": [1.08], "C": [1.39, 1.4]}, "height_over_the_clean_face's_outermost_heavy_atom_ang": 1.1, "binding_energy_eV": {"r²SCAN": 291.15, "HSE06": 291.19, "PBEsol": 291.16}, "shifts": [{"from": "free Hacac's C bonded to H and 2 C", "eV": {"r²SCAN": 1.01, "HSE06": 1.03, "PBEsol": 0.92}, "initial-state_part_in_r²SCAN_eV": 1.78, "final-state_part_in_r²SCAN_eV": -0.77}], "in_r²SCAN": {"bader_charge_without_and_with_the_hole_e": [0.14, -1.24], "species'_gain_of_bader_electrons_with_the_hole": 0.08, "correction_for_the_hole's_images_already_included_eV": 3.11}}, {"line": "Al 2p3/2", "atom": "Al6", "which_is": "surface Al bonded to F and 3 O, and to O of the species", "atoms_like_it_with_itself": 1, "bond_lengths_ang": {"F": [1.81], "O": [1.85, 1.87, 1.99], "species O": [1.81]}, "height_over_the_clean_face's_outermost_heavy_atom_ang": -1.5, "binding_energy_eV": {"r²SCAN": 81.7, "HSE06": 81.71, "PBEsol": 81.39}, "shifts": [{"from": "the substrate's own line", "eV": {"r²SCAN": 0.52, "HSE06": 0.51, "PBEsol": 0.47}, "initial-state_part_in_r²SCAN_eV": 0.38, "final-state_part_in_r²SCAN_eV": 0.14}], "in_r²SCAN": {"bader_charge_without_and_with_the_hole_e": [2.53, 2.99], "correction_for_the_hole's_images_already_included_eV": 2.8}}], "agreement_of_the_functionals": {"shifts_whose_sign_they_agree_on": 8, "shifts_whose_sign_they_disagree_on": 0, "their_mean_span": "0.10 eV, or 9% of the shifts' mean size"}, "clean_face's_top_atoms'_binding_energies_in_r²SCAN_eV": ["Al bonded to 2 F and 2 O, 1.0 Å deep: 81.18", "Al bonded to 2 F and 2 O, 2.4 Å deep: 81.94", "O bonded to 3 Al, 2.1 Å deep: 537.58", "O bonded to 3 Al, 2.3 Å deep: 538.76", "Al bonded to 2 F and 3 O, 1.5 Å deep: 81.08", "Al bonded to F and 4 O, 2.0 Å deep: 82.10", "Al bonded to 4 O and 2 F, 2.7 Å deep: 81.97", "Al bonded to 4 O, 2.9 Å deep: 80.53", "Al bonded to 4 O, 2.7 Å deep: 81.53"], "structure": {"about": "In Å, with z along the outward normal. The atoms with lines are numbered, and the rest of the species and the slab's nearest atoms follow.", "cell_ang": [[10.363, 0.0, 0.0], [-0.074, 10.699, 0.0], [0.0, 0.0, 23.0]], "atoms": ["O1 0.00 0.00 0.00", "C2 -1.13 0.08 0.59", "O3 0.09 2.58 0.30", "C4 -1.79 -1.20 0.95", "C5 -1.75 1.31 0.88", "Al6 0.47 0.23 -1.73", "C -1.16 2.54 0.67", "C -1.87 3.83 0.85", "H -2.12 -1.68 0.02", "H -2.64 -1.08 1.61", "H -1.05 -1.88 1.39", "H -2.75 1.29 1.29", "H -2.00 4.30 -0.13", "H -2.86 3.69 1.28", "H -1.28 4.51 1.47", "H 0.42 3.50 0.07", "F 1.14 -5.99 -0.47", "F 1.86 1.35 -1.46", "O -1.00 -0.71 -2.34", "O 1.58 -1.26 -1.94", "O -0.65 1.71 -2.46", "F -3.73 3.91 -1.66", "O 1.49 0.57 -3.86", "Al -1.98 0.62 -2.96", "O -0.51 4.64 -2.62", "Al 0.77 -4.89 -1.71", "Al -0.53 -2.16 -3.17", "Al 2.79 1.58 -2.99", "Al 2.38 -1.05 -3.62", "F -2.88 -4.34 -2.28", "F 1.12 -3.49 -0.21", "O -3.98 -1.52 -2.67", "Al -0.07 3.11 -3.35", "O 0.90 -2.11 -4.23", "Al 2.29 -2.69 -1.19", "O 3.77 0.07 -2.86", "O -0.35 -3.65 -2.28", "O 1.71 3.17 -3.36"]}, "run_times": ["the ground state of a slab in VASP, in PBEsol and then r²SCAN and then HSE06, with its answer to a field (118 atoms): 854 s on 16 vCPUs (AMD EPYC).", "a core hole of a slab in VASP, in PBEsol and then r²SCAN and then HSE06, 6 runs (118 atoms): 319 to 646 s each on 16 vCPUs (AMD EPYC, Intel Xeon)."]}